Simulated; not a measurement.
{"formula": "AgMnO3", "space_group": "P4/mbm", "property": "band gap", "method": {"name": "HSE06, without phonons or spin–orbit coupling", "program": "dft", "known_error": "In our tests on 44 magnetic insulators of 3d metals, HSE06 missed the measured gap, mostly an edge of absorption, by 0.7 eV on average, and was usually too wide."}, "notes": ["Whether the gap is direct is judged in the zone of the magnetic cell, which is twice as large as the crystal's primitive cell and folds its bands.", "HSE06 can hold up moments and open a false gap in a compound that is really a metal, as many with one d electron or a mixed valence are.", "The remaining notes are on the crystal's structure and ground state.", "r²SCAN+U can choose the wrong magnetic order, or give one to a crystal that really has none."], "caution": "Some of these results are doubtful; see the notes after them.", "structure": {"cell": {"a": 5.333, "c": 3.614}, "sites": [["Ag", "2c", 0, 0.5, 0.5], ["Mn", "2a", 0, 0, 0], ["O", "2b", 0, 0, 0.5], ["O", "4g", 0.169, 0.669, 0]], "relaxed_in": "r²SCAN+U (U = 1.7 eV on Mn)", "starting_structure": "a calculated one from the Open Quantum Materials Database"}, "values": {"band_gap_eV": 0.51, "gap_type": "indirect, but nearly direct", "least_direct_gap_eV": 0.52, "sizes_of_the_largest_moments_within_atomic_spheres_μB": {"Mn": 2.52, "Ag": 0.44}}, "ground_state": {"method": "r²SCAN+U", "program": "dft", "energy_above_hull_meV_per_atom": 142, "band_gap_eV": 0.0, "magnetic_order": "antiferromagnetic"}, "notes_on_the_results": {"notes": ["HSE06's run for the gap ends with other moments than the ground state's: the moment on one Ag goes from 0.01 to 0.44 μB.", "The structure was relaxed as a metal's, since r²SCAN+U leaves it no gap.", "The remaining notes are on the crystal's structure and ground state.", "The crystal's relaxation began in space group Pnma with 20 atoms in the primitive cell, and ended within 0.03 Å of the higher symmetry of space group P4/mbm.", "Another structure of this formula, one from the Materials Project in space group R-3, lies 84 meV per atom below the crystal.", "The crystal comes out as a metal with its U, which suits insulators: a U favours moments, and an order of charges or orbitals that would open a gap can be missed."]}, "run_times": {"this_property": ["HSE06 single point with band energies, 3 runs (20 atoms, 72 k-points, spin-polarised): from 68 s (bands at 4 k-points) to 2.8 min (bands at 3 k-points) on 16 vCPUs (Intel Xeon), summing to 6.8 min.", "PBEsol+U single point, 2 runs (20 atoms, 18 k-points, spin-polarised): 7 to 11 s each on 4 vCPUs (Intel Xeon).", "PBEsol+U search for the lowest filling of the orbitals (20 atoms, 18 k-points, spin-polarised, light settings): 14 s on 4 vCPUs (Intel Xeon).", "Together these used 1.8 vCPU-hours."]}}